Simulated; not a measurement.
{"formula": "Mg3Ru2", "space_group": "P4_132", "property": "electron–phonon coupling and superconductivity", "method": {"name": "Harmonic phonons and their coupling to the electrons by linear response in r²SCAN, without spin–orbit coupling, and then the isotropic Eliashberg equations, with an assumed μ* of 0.13, the conventional value (arXiv:cond-mat/9604124), which we take at the phonons' root mean square energy", "program": "dft", "known_error": "In our tests on 39 superconductors it gave 0.3 to 5.5 times the measured transition temperature, and typically 1.3 times, on 20 its λ was typically 1.5 times the value inferred from experiment, and a few metals that hardly superconduct, or don't, got transitions of up to 12 K."}, "notes": ["The mesh of phonons stands for a supercell 12 Å wide. The electrons' smearing of 0.4 eV, with which the phonons were calculated, can hide a weak charge-density wave. For the sums over the Fermi surface, the phonons and their coupling were interpolated onto a much denser mesh.", "A transition temperature of zero means that none was found down to 0.1 K."], "caution": "Some of these results are doubtful; see the notes after them.", "structure": {"cell": {"a": 6.911}, "sites": [["Mg", "12d", 0.125, 0.2059, 0.4559], ["Ru", "8c", 0.0754, 0.0754, 0.0754]], "relaxed_in": "r²SCAN", "starting_structure": "a measured one from the Crystallography Open Database"}, "values": {"electron_phonon_coupling_lambda": 0.26, "lambda_by_the_element_that_moves": {"Mg": 0.1, "Ru": 0.16}, "three_lowest_branches_share_of_lambda_percent": 5, "most_strongly_coupled_share_of_the_zone_that_gives_half_of_lambda_percent": 41, "superconducting_temperature_K": 0.0, "superconducting_temperature_at_other_mu_star_K": {"0.10": 0, "0.16": 0}, "superconducting_temperature_anisotropic_K": 0.0, "sommerfeld_coefficient_with_phonon_enhancement_mJ_per_K2_per_mol_of_formula_units": 5.8, "states_of_both_spins_at_fermi_level_per_eV_per_atom": 0.39, "plasma_energy_eV": 2.1, "root_mean_square_fermi_speed_1e6_m_per_s": 0.27, "coupling_weighted_logarithmic_mean_phonon_energy_meV": 20, "coupling_weighted_root_mean_square_phonon_energy_meV": 22, "lambda_times_mean_square_phonon_energy_meV2": 130, "phonon_energy_below_which_half_of_lambda_lies_meV": 21, "highest_phonon_energy_meV": 45}, "ground_state": {"method": "r²SCAN", "program": "dft", "energy_above_hull_meV_per_atom": 0, "magnetic_order": "none"}, "notes_on_the_results": {"notes": ["With an eighth of the points on the mesh for the Fermi surface, λ comes out 7% lower. That is usually mostly the coarser mesh's own error, and no error bar. The full mesh's density of states is within 3% of the converged one. The phonons' own mesh wasn't refined. At q = (0.5, 0, 0) and q = (0.5, 0.5, 0.5) in the reciprocal axes of the cell that is given, where a distortion would double the primitive cell, the phonons are merely interpolated, so an instability there could be missed."]}, "run_times": {"this_property": ["r²SCAN single point, 2 runs (20 atoms): 13 s (32 k-points) and 33 s (7×7×7 k-mesh) on 4 vCPUs (AMD EPYC).", "r²SCAN relaxation (20 atoms, 128 k-points, 2 steps): 16 s on 16 vCPUs (AMD EPYC).", "r²SCAN DFPT electron–phonon coupling with its ground state, Boltzmann resistivity and Eliashberg equations (20 atoms, 108 k-points, 4-point q-mesh, 2,048-point fine k- and q-mesh): 87 min on 60 vCPUs (Intel Xeon).", "Together these used 87 vCPU-hours."]}}